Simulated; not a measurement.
{"formula": "EuMoF6", "space_group": "R-3", "property": "band gap", "method": {"name": "HSE06, without phonons or spin–orbit coupling", "program": "dft", "known_error": "In our one test on a magnet of a 4d or 5d metal HSE06's gap was about 2 eV wider than the measured one, and in 44 magnetic insulators of 3d metals it missed by 0.7 eV on average."}, "notes": ["The least direct gap is taken within one spin.", "HSE06's band edges were sought on its k-mesh, at points where the ground state's bands lie at or near their edges, and where its own levels pointed to a narrower gap. So a place that symmetry doesn't fix is usually taken from those bands, and is only rough.", "HSE06 with spin–orbit coupling isn't set up here for magnets.", "Spin–orbit coupling, which is left out, splits a partly filled f shell, and may change this gap markedly.", "An atomic sphere holds only a third to three quarters of a 4d or 5d ion's spin.", "Coordinates of k are in the reciprocal axes of the conventional cell.", "The remaining notes are on the crystal's structure and ground state.", "r²SCAN can make the volume of a compound of divalent Eu 5% too small. It also binds trivalent Eu too weakly, by about 0.6 eV for each Eu atom beyond its usual error, in our test against measurement.", "r²SCAN+U can choose the wrong magnetic order, or give one to a crystal that really has none."], "caution": "The crystal's structure or ground state is in some doubt; see the notes after the results.", "structure": {"cell": {"a": 5.541, "c": 15.305}, "sites": [["Eu", "3a", 0, 0, 0], ["Mo", "3b", 0, 0, 0.5], ["F", "18f", 0.0213, 0.3884, 0.2452]], "relaxed_in": "r²SCAN+U (U = 2.7 eV on Mo)", "starting_structure": "a guess, made by putting other elements into another crystal's structure, and relaxing or resizing it with learned potentials"}, "values": {"band_gap_eV": 0.53, "gap_type": "indirect", "valence_top_at": "zone-boundary point k = (0, 0, 1.5)", "conduction_bottom_at": "near k = (0.33, −0.21, 0.54)", "least_direct_gap_eV": 0.58, "least_direct_gap_at": "near k = (0.19, 0.25, 1.14)", "band_gap_with_spin_orbit_eV": null, "sizes_of_the_largest_moments_within_atomic_spheres_μB": {"Eu": 5.96, "Mo": 1.67}}, "ground_state": {"method": "r²SCAN+U", "program": "dft", "energy_above_hull_meV_per_atom": 46, "band_gap_eV": 0.0, "magnetic_order": "ferromagnetic", "kind_of_order_is_decided_in_this_method": false}, "notes_on_the_results": {"notes": ["Both edges belong to the majority spin.", "The structure was relaxed as a metal's, since r²SCAN+U leaves it no gap.", "The remaining notes are on the crystal's structure and ground state.", "Its Eu has a moment of about 6 μB, which marks it as trivalent, or nearly so. The real trivalent ion has no moment in its ground state, since its orbital moment, which is left out here, cancels its spin. r²SCAN+U also puts its one empty majority-spin 4f level at or just above the Fermi level, which closes any real gap or makes it far too narrow.", "The magnetic order is undecided, since the lowest states are too close to rank with confidence.", "In its magnetic order, a distortion strains the crystal by up to 2.5% and shifts atoms by up to 0.06 Å, which is averaged out in the structure that is given.", "r²SCAN puts europium's filled 4f states too high, which often closes a gap, and then makes its magnetic order unreliable. In that functional the crystal's electrons nearly fill whole bands, so the real one may well be a semiconductor."]}, "run_times": {"this_property": ["HSE06 single point with band energies, 3 runs (8 atoms, 5×5×5 k-mesh, spin-polarised): from 61 s to 1.7 min (both of those: bands at 13 k-points) on 16 vCPUs (Intel Xeon), summing to 4.2 min.", "PBEsol+U single point, 2 runs (8 atoms, 3×3×3 k-mesh, spin-polarised): 8 to 10 s each on 4 vCPUs (Intel Xeon).", "PBEsol+U search for the lowest filling of the orbitals (8 atoms, 3×3×3 k-mesh, spin-polarised, light settings): 51 s on 4 vCPUs (Intel Xeon).", "Together these used 71 vCPU-minutes."]}}